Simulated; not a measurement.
{"formula": "AgInSe2", "space_group": "R-3m", "property": "Seebeck coefficient against doping and temperature", "of": {"carriers": "holes"}, "method": {"name": "Boltzmann equation at a constant relaxation time, on r²SCAN's bands with spin–orbit coupling", "program": "The DFT code and BoltzTraP2 26.3.1", "known_error": "In our tests on six undoped semimetals at 300 K, it had the wrong sign in four, and missed the measured coefficients by 9 to 177 μV/K. In later tests with the DFT code on ScAs and WSi₂, whose bands overlap by over 1 eV, it had the right signs, and missed their small coefficients by up to 7 μV/K. Our only test on a doped crystal whose bands overlap by over 0.1 eV in r²SCAN was Cu₃SbSe₄, which is really a semiconductor, and there it missed measured coefficients by up to 340 μV/K."}, "notes": ["BoltzTraP2 interpolated the bands from 754 k-points that symmetry leaves distinct, and misses further points near the edges by about 1 meV.", "Each mass is that of one parabolic band with as many holes and the same conductivity or Seebeck coefficient. Those are of the holes alone, and count the undoped crystal's own among them.", "The values without an axis are for grains of all orientations side by side.", "While one sign of carrier conducts, the coefficient depends on how the relaxation time changes with energy, and not on its length. The second set of values has scattering in proportion to the density of states, which in doped crystals missed measurements by more, nearly always falling short, and sometimes had the wrong sign. Among undoped semimetals it had the measured sign in CoSi, NbP, NbAs, TaAs and ScAs, but on r²SCAN's bands not in Fe₂VAl.", "Doping only moves the Fermi level in the static crystal's bands, which is crude at 10²¹ per cm³. Phonon drag and polarons are left out, and whether the crystal can be so doped or so heated isn't calculated.", "The remaining notes are on the crystal's structure and ground state.", "A real form can lie above another if it is made at high pressure or temperature. DFT can also misrank two forms, as r²SCAN puts rutile above anatase, and hcp Co above bcc.", "r²SCAN puts Cu's and Ag's filled d levels too high, so such a compound's gap is typically 0.6 to 1.1 eV too narrow, and can close."], "caution": "Some of these results are doubtful; see the notes after them.", "values": {"net_doping_per_cm3": [1e+18, 1e+19, 1e+20, 1e+21], "seebeck_coefficient_microvolt_per_K": {"300 K": [34, 36, 53, 81], "600 K": [38, 40, 56, 115], "900 K": [34, 36, 49, 117]}, "seebeck_coefficient_with_scattering_by_density_of_states_microvolt_per_K": {"300 K": [-66, -65, -61, 12], "600 K": [-88, -87, -86, -26], "900 K": [-94, -95, -95, -63]}, "seebeck_coefficient_by_axis_microvolt_per_K": {"a": {"300 K": [21, 23, 43, 89], "600 K": [22, 24, 43, 120], "900 K": [19, 21, 35, 116]}, "c": {"300 K": [51, 52, 65, 71], "600 K": [63, 64, 77, 109], "900 K": [62, 63, 74, 120]}}, "conductivity_over_relaxation_time_1e18_per_ohm_m_s": {"300 K": [29, 29, 31, 71], "600 K": [42, 42, 44, 76], "900 K": [58, 58, 58, 84]}, "conductivity_over_relaxation_time_by_axis_1e18_per_ohm_m_s": {"a": {"300 K": [25, 25, 26, 59], "600 K": [39, 39, 39, 66], "900 K": [55, 55, 56, 76]}, "c": {"300 K": [37, 38, 42, 96], "600 K": [49, 49, 52, 95], "900 K": [62, 62, 64, 99]}}, "undoped_seebeck_coefficient_microvolt_per_K": {"300 K": 33, "600 K": 38, "900 K": 34}, "undoped_seebeck_coefficient_with_scattering_by_density_of_states_microvolt_per_K": {"300 K": -66, "600 K": -88, "900 K": -94}, "undoped_seebeck_coefficient_by_axis_microvolt_per_K": {"a": {"300 K": 20, "600 K": 22, "900 K": 19}, "c": {"300 K": 51, "600 K": 63, "900 K": 62}}, "undoped_conductivity_over_relaxation_time_1e18_per_ohm_m_s": {"300 K": 29, "600 K": 42, "900 K": 58}, "undoped_conductivity_over_relaxation_time_by_axis_1e18_per_ohm_m_s": {"a": {"300 K": 25, "600 K": 39, "900 K": 55}, "c": {"300 K": 37, "600 K": 49, "900 K": 62}}, "undoped_carriers_of_each_sign_per_cm3": {"300 K": 1.5e+20, "600 K": 2.5e+20, "900 K": 3.7e+20}, "fermi_level_below_the_valence_band_top_eV": {"300 K": [0.0, 0.01, 0.02, 0.1], "600 K": [-0.03, -0.02, -0.01, 0.08], "900 K": [-0.06, -0.06, -0.05, 0.05]}, "conductivity_mass_in_electron_masses": {"300 K": [0.41, 0.41, 0.41, 0.43], "600 K": [0.44, 0.44, 0.45, 0.46], "900 K": [0.48, 0.48, 0.48, 0.49]}, "seebeck_mass_in_electron_masses": {"300 K": [3.3, 3.3, 3.3, 3.5], "600 K": [3.4, 3.4, 3.4, 3.5], "900 K": [3.3, 3.3, 3.3, 3.3]}, "highest_power_factor_over_relaxation_time_1e10_W_per_m_K2_s": {"300 K": 46, "600 K": 100, "900 K": 120}, "doping_at_that_power_factor_per_cm3": {"300 K": 1e+21, "600 K": 1e+21, "900 K": 1e+21}, "seebeck_coefficient_at_that_power_factor_microvolt_per_K": {"300 K": 81, "600 K": 115, "900 K": 117}, "overlap_of_these_bands_eV": 0.13}, "structure": {"cell": {"a": 3.964, "c": 19.891}, "sites": [["Ag", "3a", 0, 0, 0], ["In", "3b", 0, 0, 0.5], ["Se", "6c", 0, 0, 0.2464]], "relaxed_in": "r²SCAN", "starting_structure": "a calculated one from the Materials Project"}, "ground_state": {"method": "r²SCAN", "program": "dft", "energy_above_hull_meV_per_atom": 66, "magnetic_order": "none"}, "notes_on_the_results": {"notes": ["The undoped crystal's own electrons and holes change the coefficient by 10 μV/K or more up to 10²¹ per cm³ at 300 K, up to 10²¹ at 600 K and up to 10²¹ at 900 K, and the second set's often at heavier doping and lower temperature too. Those values hang on the overlap, and on giving electrons and holes the same relaxation time. r²SCAN can close a real gap. HSE06 gives these bands a gap of 0.15 eV.", "The bands have an overlap of 0.13 eV, against an overlap of 0.16 eV without spin–orbit coupling. A narrow gap or an overlap can change much with the method, and these results with it.", "Within 0.3 eV of their top, the valence bands have maxima at a point near k = (0.19, 0.22, 0.06) (6 valleys), at Γ (one valley, 0.08 eV lower), at Γ (one valley, 0.27 eV lower) and at a point near k = (0, 0.42, 0.86) (6 valleys, 0.28 eV lower). Here k is in the reciprocal axes of the conventional cell. Valleys with a barrier of under 15 meV between them count as one.", "If the real crystal has a gap, even HSE06 may leave it too narrow or closed, since the structure was relaxed without one, which can move the bonds that set it.", "The undoped values hang on the overlap, and the coefficient above all on the assumption that electrons and holes have the same relaxation time. At 300, 600 and 900 K the two sets disagree even in its sign, so the bands alone don't settle it.", "The highest power factor is sought among the dopings of 10¹⁷ to 10²¹ per cm³ that give the coefficient the carriers' own sign, and leave the Fermi level within 0.5 eV of the overlap. At 300, 600 and 900 K it is still rising at one of those limits. At 300 K its coefficient is under 100 μV/K in size, so the carriers' own conduction of heat would leave a poor thermoelectric.", "The remaining notes are on the crystal's structure and ground state.", "The crystal lies 66 meV per atom above another structure of this formula, a measured one (COD 1509409) in space group I-42d."]}, "run_times": {"this_property": ["r²SCAN+SOC single point with band energies, 4 runs (4 atoms, 784 k-points): from 11 s (bands at 58 k-points) to 16 s (bands at 264 k-points) on 16 vCPUs, summing to 53 s.", "BoltzTraP2, band interpolation and Boltzmann transport (4 atoms, 5 bands, 754 irreducible k-points): 43 s on 4 vCPUs (AMD EPYC).", "BoltzTraP2, band interpolation and search for valleys (4 atoms, 5 bands, 754 irreducible k-points): 39 s on 4 vCPUs (AMD EPYC).", "Together these used 20 vCPU-minutes."]}}